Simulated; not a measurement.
{"formula": "Li3AlMo2O6(AsO4)2", "space_group": "P-1", "property": "dielectric response", "method": {"name": "r²SCAN perturbation theory, at 0 K", "program": "dft", "known_error": "In our tests against measurements, in r²SCAN, electronic permittivities under 5, in transition metals' compounds, were typically 10% off (4 crystals), and static ones under 20 were 4% off (85, mostly measured at room temperature)."}, "notes": ["The indices and the reflectance, at normal incidence, hold well below the gap and above the vibrations, and the polarisability is by Clausius and Mossotti's relation. A single permittivity is a mean over directions, and the single index and the reflectance follow from the mean electronic permittivity. The principal indices are listed lowest first, and the birefringence is their spread.", "Tensors have x along a and y in the plane of a and b, and a Born tensor is that of the atom at its site's listed position, with a row for each direction of the field. An element's sites are numbered in the structure's order.", "The listed frequencies are harmonic, at Γ and transverse, with each degenerate set given once. Stability away from Γ wasn't calculated.", "The remaining notes are on the crystal's structure and ground state.", "In a wide-gap oxide of Ti, V, Nb, Ta, Mo or W, the gap in r²SCAN is typically 0 to 15% below the measured edge of absorption, by our tests."], "values": {"static_permittivity": 15.1, "electronic_permittivity": 3.62, "ionic_permittivity": 11.5, "refractive_index": 1.9, "principal_refractive_indices": [1.78, 1.9, 2.019], "birefringence": 0.238, "reflectance_below_the_gap": 0.097, "electronic_polarisability_Å3_per_formula_unit": 27.3, "static_permittivity_tensor": [[10.8, -3.0, -4.7], [-3.0, 14.0, 6.5], [-4.7, 6.5, 20.5]], "electronic_permittivity_tensor": [[3.26, -0.22, -0.08], [-0.22, 3.68, 0.2], [-0.08, 0.2, 3.91]], "born_charges_e": [{"site": "Li1", "mean": 1.41, "tensor": [[1.6, -0.08, 0.1], [-0.01, 1.6, -0.27], [0.14, 0, 1.04]]}, {"site": "Li2", "mean": 1.21, "tensor": [[1.42, 0, -0.11], [0.05, 1.17, 0.27], [-0.16, 0.1, 1.02]]}, {"site": "Al", "mean": 3.83, "tensor": [[3.71, 0.23, -0.86], [0.08, 2.86, -0.18], [0.51, -0.2, 4.93]]}, {"site": "Mo", "mean": 5.12, "tensor": [[3.87, -0.88, -0.33], [-0.79, 5.29, 0.63], [-0.05, 1.06, 6.2]]}, {"site": "As", "mean": 3.74, "tensor": [[3.12, -0.19, 0.5], [-0.41, 4.3, 0.81], [-0.25, 0.21, 3.79]]}, {"site": "O1", "mean": -1.91, "tensor": [[-2.14, -0.23, -0.52], [-0.24, -1.48, -0.42], [-0.58, -0.19, -2.11]]}, {"site": "O2", "mean": -1.78, "tensor": [[-1.72, 0.42, -0.48], [0.58, -2.12, 0.52], [-0.4, 0.65, -1.5]]}, {"site": "O3", "mean": -2.01, "tensor": [[-1.27, -0.13, -0.11], [-0.21, -3.15, -1.14], [-0.12, -1.11, -1.62]]}, {"site": "O4", "mean": -1.45, "tensor": [[-1.86, 0.94, -0.28], [1.0, -1.65, 0.32], [-0.26, 0.23, -0.84]]}, {"site": "O5", "mean": -1.9, "tensor": [[-0.99, 0.12, 0.53], [0.04, -1.98, -1.02], [0.49, -1.33, -2.73]]}, {"site": "O6", "mean": -1.75, "tensor": [[-1.89, 0.05, 0.51], [0.05, -1.61, -0.3], [0.42, -0.2, -1.76]]}, {"site": "O7", "mean": -1.89, "tensor": [[-1.19, -0.17, 0.67], [-0.12, -1.02, 0.56], [0.58, 0.68, -3.44]]}], "infrared_active_frequencies_cm-1": [107, 120, 145, 164, 167, 186, 227, 242, 243, 255, 263, 298, 313, 328, 340, 355, 368, 382, 387, 403, 425, 465, 493, 518, 540, 553, 693, 776, 810, 836, 870, 906, 960], "permittivity_that_each_adds": [0.87, 2.97, 0.67, 0.13, 0.41, 0.29, 0.3, 0.16, 0.14, 1.18, 0.65, 0.29, 0.44, 0.32, 0.21, 0.14, 0.32, 0.14, 0.29, 0.07, 0.06, 0.01, 0.19, 0.07, 0.13, 0.08, 0.45, 0.16, 0.08, 0.04, 0.13, 0.04, 0.04], "other_optical_frequencies_cm-1": [78, 113, 132, 142, 178, 186, 193, 220, 232, 241, 264, 290, 297, 318, 341, 352, 370, 375, 465, 473, 487, 499, 516, 727, 746, 807, 826, 865, 946, 966], "highest_polar_longitudinal_frequency_cm-1": 1001}, "structure": {"cell": {"a": 5.182, "b": 5.42, "c": 9.443, "alpha": 96.63, "beta": 101.77, "gamma": 106.2}, "sites": [["Li", "1a", 0, 0, 0], ["Li", "2i", 0.1856, 0.8851, 0.319], ["Al", "1h", 0.5, 0.5, 0.5], ["Mo", "2i", 0.4973, 0.3372, 0.8536], ["As", "2i", 0.1531, 0.7269, 0.677], ["O", "2i", 0.128, 0.3043, 0.4579], ["O", "2i", 0.133, 0.4779, 0.7684], ["O", "2i", 0.1596, 0.0033, 0.7911], ["O", "2i", 0.2788, 0.8337, 0.0927], ["O", "2i", 0.3241, 0.337, 0.038], ["O", "2i", 0.4349, 0.7922, 0.6068], ["O", "2i", 0.4449, 0.638, 0.3245]], "relaxed_in": "r²SCAN", "starting_structure": "a measured one from the Crystallography Open Database"}, "ground_state": {"method": "r²SCAN", "program": "dft", "energy_above_hull_meV_per_atom": 2, "magnetic_order": "none"}, "notes_on_the_results": {"notes": ["Of the 11.5 that the ions add to the mean permittivity, 2.97 comes from the vibration at 120 cm⁻¹ (kinetic energy 55% Li and 40% O) and 1.18 from that at 255 cm⁻¹ (81% O). The lowest vibration that adds 0.1 or more is at 107 cm⁻¹ (40% O, 21% Li, 19% Mo and 14% As), and adds 0.87. The polar vibrations' mean frequency, weighted by what each adds and taken over inverse squares, is 169 cm⁻¹.", "The lowest optical vibration's kinetic energy is 52% O and 35% As, and the highest one's 90% O.", "The structure's symmetry forbids piezoelectricity."]}, "run_times": {"this_property": ["r²SCAN DFPT Γ-point phonons, permittivity and Born charges with their ground state (22 atoms, 40 k-points, further k-points of its own for the field's response): 49 s on 16 vCPUs (AMD EPYC)."]}}